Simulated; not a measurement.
{"formula": "Au2TiAl", "space_group": "Fm-3m", "property": "phonon-limited electrical resistivity", "method": {"name": "An attempt at harmonic phonons and their coupling to the electrons by linear response in PBEsol, with spin–orbit coupling", "program": "dft", "known_error": "In our tests on 16 heavy metals it gave 0.6 to 1.3 times the measured resistivities, and typically 0.85 times."}, "notes": ["The second relaxation has no spin–orbit coupling.", "It's in PBEsol since we don't run r²SCAN's linear response with spin–orbit coupling."], "values": {"resistivity_300K_microohm_cm": null}, "structure": {"cell": {"a": 6.412}, "sites": [["Au", "8c", 0.25, 0.25, 0.25], ["Ti", "4a", 0, 0, 0], ["Al", "4b", 0.5, 0.5, 0.5]], "relaxed_in": "r²SCAN", "starting_structure": "a calculated one from the Materials Project"}, "ground_state": {"method": "r²SCAN", "program": "dft", "energy_above_hull_meV_per_atom": 41, "magnetic_order": "none"}, "notes_on_the_results": {"notes": ["No value is given. In PBEsol it has an imaginary harmonic phonon, of 3.4i meV at q = (1, 0, 0) in the reciprocal axes of the cell that is given. The crystal may distort, or be held by its atoms' own motion, or the functional may be wrong. A mode this small can also come from too few k-points. Over the two modes of that frequency, Au has 65% of the atoms' mean square displacement, Al 18% and Ti 17%. Of the mean square motion between Au and its nearest neighbours (Ti and Al), 1% is along the bonds and the rest across them. There were 2 runs, in which the phonons' mesh, the k-points and the Fermi surface's mesh stood for supercells of the following widths. At 14, 41 and 99 Å, some phonons came out imaginary between the calculated wavevectors. At 18, 36 and 117 Å, a calculated phonon was imaginary, at 3.4i meV. For the linear response, the crystal was first relaxed again in PBEsol, where its volume is 1.6% smaller."]}, "run_times": {"this_property": ["PBEsol single point (4 atoms, 5×5×5 k-mesh): 4 s on 4 vCPUs (Intel Xeon).", "PBEsol relaxation, 2 runs (4 atoms): 8 s (8×8×8 k-mesh, 5 steps) and 13 s (15×15×15 k-mesh, 4 steps) on 4 vCPUs (Intel Xeon).", "PBEsol+SOC DFPT electron–phonon coupling with its ground state, Boltzmann resistivity and Eliashberg equations, completed despite an imaginary phonon (4 atoms, 9×9×9 k-mesh, 3×3×3 q-mesh, 22×22×22 fine k- and q-mesh): 23 min on 60 vCPUs (Intel Xeon).", "PBEsol+SOC DFPT electron–phonon coupling with its ground state, Boltzmann resistivity and Eliashberg equations, stopped early after an imaginary phonon (4 atoms, 8×8×8 k-mesh, 4×4×4 q-mesh): 98 s on 60 vCPUs (Intel Xeon).", "Together these used 25 vCPU-hours."]}}